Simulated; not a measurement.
{"formula": "C4H12Cu3Mo2N2O10", "space_group": "P-1", "property": "Bader charges", "method": {"name": "r²SCAN+U+rVV10 (U = 2.7 eV on Mo), with Bader's analysis of the density", "program": "our DFT code", "known_error": "In our tests on over 100 crystals, our DFT code's and VASP's mean charges of an element differed by 0.01 e in the median, and by about 0.3 e at most, in perchlorates, where our DFT code's match a calculation with all the electrons."}, "notes": ["Sites are numbered by element in the order of the structure's list, and are given only where an element's atoms differ by 0.05 e or more.", "A Bader charge is not an oxidation state: in a salt it's usually smaller, and in an alloy it also counts how the atoms share the space.", "Our own script averages the atoms' charges, and gives any maximum of the density on a bond between two like atoms of a non-metal or metalloid to those atoms.", "The remaining notes are on the crystal's structure and ground state.", "r²SCAN binds monovalent Cu in oxides too weakly against divalent Cu and the metal, by about 0.1 eV for each Cu atom in our test against measurement. So it makes Cu₂O unstable against CuO and Cu, though the real one is stable.", "r²SCAN+U+rVV10 can choose the wrong magnetic order, or give one to a crystal that really has none."], "caution": "The crystal's structure or ground state is in some doubt; see the notes after the results.", "structure": {"cell": {"a": 5.643, "b": 5.658, "c": 9.355, "alpha": 95.13, "beta": 91.89, "gamma": 100.23}, "sites": [["N", "2i", 0.0943, 0.518, 0.6492], ["H", "2i", 0.0776, 0.824, 0.4379], ["H", "2i", 0.0923, 0.1934, 0.3231], ["H", "2i", 0.242, 0.2138, 0.5759], ["H", "2i", 0.2521, 0.637, 0.6386], ["H", "2i", 0.2904, 0.4033, 0.0953], ["H", "2i", 0.275, 0.4777, 0.3771], ["Cu", "1a", 0, 0, 0], ["Cu", "2i", 0.1253, 0.4631, 0.8569], ["Mo", "2i", 0.4692, 0.9451, 0.1843], ["C", "2i", 0.0906, 0.3002, 0.549], ["C", "2i", 0.1036, 0.3598, 0.3932], ["O", "2i", 0.1256, 0.3546, 0.0545], ["O", "2i", 0.141, 0.904, 0.168], ["O", "2i", 0.361, 0.8348, 0.9158], ["O", "2i", 0.427, 0.337, 0.8253], ["O", "2i", 0.4656, 0.929, 0.6412]], "relaxed_in": "r²SCAN+U+rVV10 (U = 2.7 eV on Mo)", "starting_structure": "a measured one from the Crystallography Open Database"}, "values": {"mean_charges_e": {"N": -1.11, "H": 0.22, "Cu": 1.23, "Mo": 2.73, "C": 0.3, "O": -1.08}, "charges_of_unlike_sites_e": {"H1": 0.05, "H2": 0.09, "H3": 0.09, "H4": 0.45, "H5": 0.61, "H6": 0.03, "O1": -1.17, "O2": -1.1, "O3": -1.1, "O4": -1.07, "O5": -0.95}, "mean_basin_volumes_Å3": {"N": 9.9, "H": 4.5, "Cu": 9.5, "Mo": 10.3, "C": 7.4, "O": 14.0}}, "ground_state": {"method": "r²SCAN+U+rVV10", "program": "our DFT code", "energy_above_hull_meV_per_atom": 199, "magnetic_order": "antiferromagnetic"}, "notes_on_the_results": {"notes": ["The remaining notes are on the crystal's structure and ground state.", "The crystal has moments on Cu, which has no U, and in our tests on such compounds the gap in r²SCAN+U+rVV10 was typically a third of HSE06's."]}, "run_times": {"this_property": ["Our DFT code, r²SCAN+U+rVV10 single point with Bader charges (66 atoms, 72 k-points, spin-polarised): 1.9 min on 16 vCPUs (AMD EPYC)."]}}